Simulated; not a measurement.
{"formula": "Sc3ZrCo", "space_group": "C2/m", "property": "relaxed structure and formation energy", "method": {"name": "r²SCAN", "program": "dft", "known_error": "On alloys and other crystals with few anions or none in our tests, it missed measured formation enthalpies by 0.05 eV per atom and volumes by 1.5% on average. Its competing phases and elements may have used any of our builds. Put on one zero, their energies agreed within 0.13 meV per atom in nine of ten, but about one magnetic run in fifty ended in another state."}, "notes": ["A learned potential took the relaxation's first steps, and DFT finished it. No distortion of lower symmetry was looked for, except any that an order of spins or orbitals brings, so the crystal may be unstable against one.", "The hull is built from a list of measured and predicted phases of these elements, in the same method. Most of those were relaxed by a learned potential and then loosely by DFT, which in a few left the potential's cell as it was.", "In our tests the cohesive energies of 22 transition metals missed by 0.4 eV per atom on average, and a compound carries its elements' errors in proportion.", "The states at the Fermi level are averaged over about 0.1 eV.", "A label such as Sc1 counts that element's sites, in the structure's order.", "The formation energy is relative to hcp Sc (ferromagnetic in r²SCAN, unlike the real metal; the moments lower that metal by about 40 meV per Sc atom), ω-Zr (lower in r²SCAN than its usual form) and ferromagnetic fcc Co (lower in r²SCAN than its usual form).", "Our list of phases has no other structure of this formula, so none was compared.", "r²SCAN puts the magnetic metals Cr, Fe and Co too low in energy beside many of their compounds, so one that has been made can seem unstable, most of all where that element is among its competing phases. In our tests, the formation energies of CoSb, Co₂P, Zr₂Co, HfCo₂, FeGe, FeSi and Cr₃Si lay about 0.1 to 0.2 eV per atom above measured ones, but those of Pt's alloys with Cr or Fe (CrPt₃, FePt, FePt₃ and Fe₃Pt) lay about as far below."], "caution": "Some of these results are doubtful; see the notes after them.", "structure": {"cell": {"a": 10.503, "b": 7.954, "c": 7.385, "beta": 134.66}, "sites": [["Sc", "4i", 0.0472, 0, 0.3372], ["Sc", "8j", 0.2462, 0.3007, 0.7887], ["Zr", "4i", 0.4462, 0, 0.7377], ["Co", "4i", 0.2564, 0, 0.8705]], "relaxed_in": "r²SCAN", "before_relaxation": {"source": "a calculated one from the Alexandria database", "space_group": "C2/m", "cell": {"a": 10.555, "b": 7.88, "c": 7.34, "beta": 134.04}, "sites": [["Sc", "4i", 0.0481, 0, 0.3342], ["Sc", "8j", 0.2435, 0.3011, 0.784], ["Zr", "4i", 0.4447, 0, 0.7348], ["Co", "4i", 0.2538, 0, 0.8684]]}}, "values": {"formation_energy_eV_per_atom": -0.037, "energy_above_hull_meV_per_atom": 103, "cohesive_energy_eV_per_atom": 4.54, "band_gap_eV": 0.0, "states_at_fermi_level_per_eV_per_atom": 1.0, "unenhanced_sommerfeld_coefficient_mJ_per_K2_per_mol_of_atoms": 2.35, "density_g_per_cm3": 4.31, "volume_Å3_per_atom": 21.94, "magnetic_order": "ferromagnetic", "kind_of_order_is_decided_in_this_method": false, "net_moment_μB_per_formula_unit": 0.51, "dimensions_of_bonding": 3, "is_polar": false, "nearest_neighbours_Å": {"Zr–Co": 2.33, "Sc–Co": 2.38}, "neighbours": {"Sc1": "2 Co at 2.38 and 2.86 Å, 1 Zr at 2.98 Å and 9 Sc at 3.18 to 3.47 Å", "Sc2": "2 Co at 2.45 and 2.99 Å, 6 Sc at 3.17 to 3.47 Å and 4 Zr at 3.27 to 3.54 Å", "Zr": "2 Co at 2.33 and 2.77 Å, 9 Sc at 2.98 to 3.54 Å and 1 Zr at 3.18 Å", "Co": "2 Zr at 2.33 and 2.77 Å and 6 Sc (3 at 2.38 to 2.45 and 3 at 2.86 to 2.99 Å)"}, "lowest_mixture_of_other_formulas": [{"formula": "Sc", "share_of_atoms": 0.487}, {"formula": "ScZrCo2", "space_group": "Fm-3m", "share_of_atoms": 0.4, "formation_energy_eV_per_atom": -0.344, "structure_is_from": "the Materials Project"}, {"formula": "ScZr8", "space_group": "P6/mmm", "share_of_atoms": 0.113, "formation_energy_eV_per_atom": -0.02, "structure_is_by_analogy": true}], "energy_above_that_mixture_meV_per_atom": 103}, "notes_on_the_results": {"notes": ["The magnetic order is undecided, since the lowest states are too close to rank with confidence. DFT often gives a metal weak moments that the real one lacks, so this one's may not be real."]}, "run_times": {"relaxation_and_ground_state": ["The learned potential PET-OMat, first guess at the structure, which DFT may not use (10 atoms): 9 s on 4 vCPUs (AMD EPYC).", "r²SCAN single point, 2 runs (10 atoms): 28 s (200 k-points, light settings) and 52 s (45 k-points, spin-polarised) on 4 vCPUs (Intel Xeon).", "r²SCAN single point, 12 runs (10 atoms): from 14 s (448 k-points) to 88 s (448 k-points, spin-polarised) on 16 vCPUs, summing to 7.5 min.", "r²SCAN relaxation (10 atoms, 192 k-points, 7 steps): 32 s on 16 vCPUs (Intel Xeon).", "r²SCAN single point with band energies (10 atoms, 448 k-points, bands at 282 k-points, spin-polarised): 1.7 min on 16 vCPUs (Intel Xeon).", "Together these used 2.7 vCPU-hours."]}}